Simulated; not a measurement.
{"formula": "Gd3AlO", "space_group": "Pm-3m", "property": "plasma frequency and Fermi velocity", "method": {"name": "r²SCAN", "program": "The DFT code and BoltzTraP2 26.3.1", "known_error": "In our tests on 28 metals, its plasma frequencies missed the measured ones by 13% in the median and were mostly too high, most of all in the magnets Fe and FeSn, at 1.7 and 2.6 times the measured."}, "notes": ["BoltzTraP2 interpolated the bands from 5340 irreducible k-points. The sums over the Fermi surface are at 300 K, without spin–orbit coupling, averaged over magnetic domains. The plasma frequency is Drude's, unscreened. All electrons are taken to have one mean free path λ, which isn't calculated. Correlations that make electrons heavier are left out.", "These are the figures of the magnetic order that is given, and can change much with that order.", "The remaining notes are on the crystal's structure and ground state.", "r²SCAN can choose the wrong magnetic order in a metal."], "caution": "The crystal's structure or ground state is in some doubt; see the notes after the results.", "values": {"plasma_frequency_eV": 1.8, "rms_fermi_velocity_1e5_m_per_s": 2.61, "resistivity_times_mean_free_path_1e-16_ohm_m2": 44.7}, "structure": {"cell": {"a": 4.781}, "sites": [["Gd", "3c", 0, 0.5, 0.5], ["Al", "1a", 0, 0, 0], ["O", "1b", 0.5, 0.5, 0.5]], "relaxed_in": "r²SCAN", "starting_structure": "a calculated one, made by putting other elements into a structure from the Materials Project or the Crystallography Open Database and relaxing it with the learned potential PET-OMat"}, "ground_state": {"method": "r²SCAN", "program": "dft", "energy_above_hull_meV_per_atom": 20, "magnetic_order": "antiferromagnetic"}, "notes_on_the_results": {"notes": ["The remaining notes are on the crystal's structure and ground state.", "In its magnetic order, a distortion strains the crystal by up to 0.9%, which is averaged out in the structure that is given."]}, "run_times": {"this_property": ["r²SCAN single point with band energies, 16 runs (10 atoms, 432 k-points, spin-polarised): from 15 s (bands at 44 k-points) to 74 s (bands at 1,068 k-points) on 16 vCPUs (AMD EPYC), summing to 12 min.", "BoltzTraP2, band interpolation and Boltzmann transport, 5 runs (10 atoms, 12 bands): from 3 s (44 irreducible k-points) to 20 s (1,834 irreducible k-points) on 4 vCPUs (AMD EPYC), summing to 37 s.", "BoltzTraP2, band interpolation and Boltzmann transport (10 atoms, 12 bands, 5,340 irreducible k-points): 1.7 min on 32 vCPUs (AMD EPYC).", "Together these used 4.3 vCPU-hours."]}}